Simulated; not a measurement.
{"formula": "PON", "space_group": "Cc", "property": "relaxed structure and formation energy", "method": {"name": "r²SCAN", "program": "dft", "known_error": "On oxides and halides in our tests, it missed measured formation enthalpies by 0.07 eV per atom and volumes by 1% on average. Its competing phases and elements may have used any of our builds. Put on one zero, their energies agreed within 0.13 meV per atom in nine of ten, but about one magnetic run in fifty ended in another state."}, "notes": ["A learned potential took the relaxation's first steps, and DFT finished it. No distortion of lower symmetry was looked for, except any that an order of spins or orbitals brings, so the crystal may be unstable against one.", "The hull is built from a list of measured and predicted phases of these elements, in the same method. Most of those were relaxed by a learned potential and then loosely by DFT, which in a few left the potential's cell as it was.", "A label such as P1 counts that element's sites, in the structure's order.", "The formation energy is relative to black P (measured enthalpies usually start from red P or else from white P, which lies higher), O₂ molecules and N₂ molecules.", "The gap in r²SCAN is typically 20 to 30% too narrow, by our tests."], "values": {"formation_energy_eV_per_atom": -1.229, "energy_above_hull_meV_per_atom": 55, "cohesive_energy_eV_per_atom": 4.9, "band_gap_eV": 5.33, "gap_is_direct": false, "least_direct_gap_eV": 5.67, "density_g_per_cm3": 2.99, "volume_Å3_per_atom": 11.28, "magnetic_order": "none", "dimensions_of_bonding": 3, "is_polar": true, "nearest_neighbours_Å": {"P–N": 1.53, "P–O": 1.56}, "neighbours": {"P1": "3 N (1 at 1.57, 1 at 1.58 and 1 at 1.59 Å) and 1 O at 1.64 Å", "P2": "2 N at 1.54 and 1.55 Å and 2 O at 1.61 and 1.64 Å", "P3": "1 N at 1.53 Å and 3 O (1 at 1.56, 1 at 1.57 and 1 at 1.58 Å)", "O1, O2 and O3": "2 P at 1.56 to 1.64 Å (138 to 142° apart)", "N1, N2 and N3": "2 P at 1.53 to 1.59 Å (133 to 140° apart)"}, "lowest_mixture_of_other_formulas": [{"formula": "P4ON6", "space_group": "Pnnm", "share_of_atoms": 0.611, "formation_energy_eV_per_atom": -0.661, "structure_is_from": "the Materials Project"}, {"formula": "P2O5", "space_group": "Pnma", "share_of_atoms": 0.389, "formation_energy_eV_per_atom": -2.118, "structure_is_from": "the Materials Project"}], "energy_above_that_mixture_meV_per_atom": -2}, "measured": ["Measured on PNO (alloy, I-42d): formation enthalpy -371.7 kJ/mol (298 K, high-temperature solution calorimetry in sodium molybdate melt)."], "structure": {"cell": {"a": 13.278, "b": 4.577, "c": 8.501, "beta": 128.21}, "sites": [["P", "4a", 0, 0.0383, 0], ["P", "4a", 0.1534, 0.2452, 0.8915], ["P", "4a", 0.3338, 0.2584, 0.6111], ["O", "4a", 0.2167, 0.4373, 0.4308], ["O", "4a", 0.2819, 0.0626, 0.0658], ["O", "4a", 0.4344, 0.2528, 0.5719], ["N", "4a", 0.0579, 0.2682, 0.9378], ["N", "4a", 0.1079, 0.1516, 0.6826], ["N", "4a", 0.3826, 0.3541, 0.8199]], "relaxed_in": "r²SCAN", "before_relaxation": {"source": "a calculated one from the Alexandria database", "space_group": "Cc", "cell": {"a": 13.529, "b": 4.669, "c": 8.682, "beta": 128.57}, "sites": [["P", "4a", 0, 0.0391, 0], ["P", "4a", 0.1524, 0.2364, 0.895], ["P", "4a", 0.3337, 0.2685, 0.6058], ["O", "4a", 0.218, 0.454, 0.4321], ["O", "4a", 0.2796, 0.0462, 0.0613], ["O", "4a", 0.4278, 0.2513, 0.5566], ["N", "4a", 0.0653, 0.2665, 0.9538], ["N", "4a", 0.0996, 0.1519, 0.684], ["N", "4a", 0.3878, 0.3588, 0.815]]}}, "notes_on_the_results": {"notes": ["Through its 1 O and 3 N, P1 shares corners with 4 P (P–N/O–P 133 to 142°). Through its 2 O and 2 N, P2 shares corners with 4 P (P–N/O–P 133 to 140°). Through its 3 O and 1 N, P3 shares corners with 4 P (P–N/O–P 137 to 142°).", "The crystal lies 55 meV per atom above another structure of this formula, one from the Materials Project in space group I2_12_12_1. That structure has a formation energy of −1.284 eV per atom and 12.4 Å³ per atom, and is listed with 6 atoms in its primitive cell. On its own mesh of k-points, that structure's gap is 5.8 eV in r²SCAN.", "No moments survive from a start with parallel spins.", "The band gap is indirect, from a point near k = (0, 0.59, 0) to Γ. The least direct gap lies at a point near k = (1, 0.39, 0). Here k is in the reciprocal axes of the conventional cell."]}, "run_times": {"relaxation_and_ground_state": ["The learned potential PET-MAD, first guess at the structure, which DFT may not use (18 atoms): 20 s on 4 vCPUs (Intel Xeon).", "r²SCAN single point (18 atoms, 45 k-points, spin-polarised): 18 s on 4 vCPUs (AMD EPYC).", "r²SCAN single point (18 atoms, 192 k-points): 11 s on 16 vCPUs (AMD EPYC).", "r²SCAN relaxation (18 atoms, 45 k-points, 6 steps): 12 s on 16 vCPUs (AMD EPYC).", "r²SCAN single point with band energies (18 atoms, 45 k-points, bands at 105 k-points): 11 s on 16 vCPUs (AMD EPYC).", "r²SCAN single point with band energies, 2 runs (18 atoms, 45 k-points): 12 s (bands at 15 k-points) and 13 s (bands at 22 k-points) on 4 vCPUs (AMD EPYC).", "Together these used 13 vCPU-minutes."]}}